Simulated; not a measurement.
{"material": "P6₃/mmc Hf(10-11) on P-62m Pd₂Si(11-21)", "family": "joints between two conductors", "design": {"substrate": "Pd2Si", "film": "Hf", "fit": 1}, "method": "One abrupt interface between two stoichiometric slabs in vacuum, at 0 K, with the film strained to the substrate. Indices are on the axes of each space group's standard setting. Each crystal was relaxed beforehand in r²SCAN+rVV10 in VASP. The learned potential PET-MAD ranked its faces and endings, and with D3 chose the arrangement, and but for magnetic metals and some other magnets set the film's thinning and inner displacements and each slab's far face, which DFT holds as they are. r²SCAN+rVV10 in our DFT code (PAW, 480 eV, dipole correction) relaxed up to 6 Å on each side of the interface, and the same atoms of each slab alone, for up to three pairs of endings. The values are those of the pair with the highest work of separation less the cost of its two cuts, which is the potential's less what the bare slabs gain in DFT.", "check_against_measurements": {"summary": "The works were compared with published values for 30 pairs. The 6 pairs of solid elements, whose values rest on estimated surface energies, were 0.27 J/m² off (root mean square), but the 24 of a metal on a carbide, nitride or boride, mostly measured as liquid drops and then raised by 28% (the median by which the solid metals' calculated surface energies exceed their liquids' measured surface tensions), were 1.3 J/m² too high on average, and their differences hardly beat predicting none (1.15 against 1.26 J/m²). The work functions of 41 faces, nearly all of elements, were 0.31 eV off, and 0.11 eV too low on average. Works between other compounds, and the distance, are unchecked. About a fifth of the library was added after this comparison: most of its magnets, ordered alloys and semimetals, every crystal of over 24 atoms, and those with Pr, Nd or a noble gas.", "properties": {"work of separation": {"bar": "missed, with an error in a change of 1.18 J/m², against a bar of 0.45 and 1.44 for predicting no change", "least_change_taken_as_resolved": "1.45 J/m²"}, "contact potential": {"bar": "missed, with an error in a change of 0.41 eV, against a bar of 0.30 and 0.82 for predicting no change", "least_change_taken_as_resolved": "0.45 eV"}}}, "warnings": ["Nothing tests how far the two crystals would react in time, or whether this interface could be grown. Other faces, endings or oxygen contents can give very different values."], "substrate": {"formula": "Pd2Si", "space_group": "P-62m", "lattice_lengths_A": [6.466, 6.466, 3.492], "face": "(11-21)", "cells_in_the_ending": 1, "outer_planes_before_relaxing": "Pd₂Si₂, Pd₃ at 0.6 Å, PdSi at 1.2 Å, Pd₂Si₂ at 2.5 Å", "on_the_relaxed_bare_face": "each element's outermost atom lies at a depth of 0.0 Å for Si and 0.0 Å for Pd", "bare_work_function_eV": 5.08}, "film": {"formula": "Hf", "space_group": "P6_3/mmc", "lattice_lengths_A": [3.183, 3.183, 5.022], "face": "(10-11)", "cells_in_the_ending": 1, "outer_planes_before_relaxing": "Hf, Hf at 0.4 Å, Hf at 2.4 Å, Hf at 2.8 Å", "note": "The lattice lengths are the unstrained crystal's, and the bare levels the strained film's.", "bare_work_function_eV": 4.1}, "fit": "3 cells of Hf(10-11) on 1 of Pd₂Si(11-21), with [01-1-1] along [1-213], in 53.3 Å² and 75 atoms; the film is strained by −0.3% and −2.3% in the plane and +1.1% along its normal", "values": {"work_of_separation_J_per_m2": 4.11, "shortest_distance_across_A": 2.69, "contact_potential_eV": -0.99}, "standard_errors": {}, "definitions": {"work_of_separation_J_per_m2": "The energy to part the interface into two relaxed slabs, with the film still strained.", "shortest_distance_across_A": "The shortest distance between an atom of the substrate and one of the film.", "contact_potential_eV": "The film's work function less the substrate's, on the bare faces that join."}, "search": ["the learned potential PET-MAD, with D3's dispersion, relaxed 32 placings, and has a work of separation of 4.12 J/m² for this one", "Pd₂Si ends, before relaxing and in one cell of its face, in Pd₂Si₂, Pd₃ at 0.6 Å, PdSi at 1.2 Å, Pd₂Si₂ at 2.5 Å", "Hf ends, before relaxing and in one cell of its face, in Hf, Hf at 0.4 Å, Hf at 2.4 Å, Hf at 2.8 Å"], "other_endings": [], "bonding": "shortest distance across 2.69 Å (Hf–Si, the film's atom first); contacts within 1.17 times their covalent radii and 0.7 Å of both atoms' shortest: Hf–Si 11.3 per nm² at 2.69–2.89 Å, Hf–Pd 28.1 per nm² at 2.70–3.41 Å", "structure": {"cell_A": [[7.348, 0.0, 0.0], [1.185, 7.252, 0.0], [0.0, 0.0, 35.84]], "symbols": "Si Pd Pd Pd Pd Pd Pd Si Si Si Pd Pd Pd Pd Pd Pd Si Si Si Pd Pd Pd Pd Pd Pd Si Si Si Pd Pd Pd Pd Pd Pd Si Si Si Pd Pd Pd Pd Pd Pd Si Si Hf Hf Hf Hf Hf Hf Hf Hf Hf Hf Hf Hf Hf Hf Hf Hf Hf Hf Hf Hf Hf Hf Hf Hf Hf Hf Hf Hf Hf Hf", "substrate_atoms": 45, "positions_from_the_learned_potential_A": [[1.78, 6.55, 6.76], [3.29, 4.77, 6.75], [5.07, 2.7, 7.24], [0.49, 1.67, 7.18], [6.81, 7.05, 7.18], [8.03, 4.5, 7.75], [2.8, 0.05, 7.75], [5.47, 5.14, 7.68], [2.59, 2.69, 7.68], [6.16, 1.41, 8.94], [1.56, 6.81, 9.16], [3.36, 4.68, 9.53], [6.07, 3.8, 9.61], [3.81, 1.87, 9.61], [6.18, 6.57, 9.92], [1.06, 2.21, 9.92], [3.67, 7.22, 10.23], [0.82, 4.8, 10.23], [4.5, 3.35, 11.39], [6.1, 1.47, 11.42], [1.73, 6.62, 11.89], [4.43, 5.73, 11.94], [2.17, 3.81, 11.94], [3.42, 1.25, 12.36], [6.74, 4.08, 12.34], [0.85, 1.88, 12.49], [6.55, 6.7, 12.47], [2.82, 5.32, 13.77], [4.41, 3.5, 13.82], [6.15, 1.35, 14.28], [1.51, 0.44, 14.28], [7.83, 5.78, 14.27], [1.68, 3.21, 14.64], [5.06, 6.21, 14.65], [6.54, 3.82, 14.92], [3.66, 1.49, 14.95], [7.23, 0.07, 16.11], [2.55, 5.38, 16.29], [4.58, 3.37, 16.63], [7.28, 2.42, 16.83], [5.02, 0.63, 16.88], [7.12, 5.25, 16.95], [2.21, 0.69, 16.95], [4.81, 5.85, 17.04], [2.17, 3.18, 17.14], [3.16, 0.08, 29.09], [2.01, 5.35, 28.73], [4.43, 5.34, 26.82], [2.14, 3.39, 26.34], [2.46, 5.73, 24.31], [5.46, 6.2, 23.9], [2.51, 3.69, 21.89], [3.44, 6.64, 21.44], [5.85, 6.53, 19.46], [3.53, 4.67, 19.11], [6.4, 4.91, 29.09], [4.06, 2.93, 28.73], [6.49, 2.92, 26.82], [4.2, 0.97, 26.34], [4.51, 3.32, 24.31], [7.51, 3.78, 23.9], [4.58, 1.29, 21.87], [5.54, 4.2, 21.44], [7.94, 4.14, 19.35], [5.6, 2.27, 19.05], [1.1, 2.49, 29.09], [6.11, 0.51, 28.73], [1.2, 0.5, 26.82], [7.43, 5.8, 26.34], [6.57, 0.9, 24.31], [2.22, 1.37, 23.9], [7.84, 6.11, 21.82], [7.55, 1.78, 21.41], [2.63, 1.74, 19.43], [1.45, 7.09, 18.93]], "relaxed_positions_A": [[1.78, 6.55, 6.76], [3.29, 4.77, 6.75], [5.07, 2.7, 7.24], [0.49, 1.67, 7.18], [6.81, 7.05, 7.18], [8.03, 4.5, 7.75], [2.8, 0.05, 7.75], [5.47, 5.14, 7.68], [2.59, 2.69, 7.68], [6.16, 1.41, 8.94], [1.56, 6.81, 9.16], [3.36, 4.68, 9.53], [6.07, 3.8, 9.61], [3.81, 1.87, 9.61], [6.18, 6.57, 9.92], [1.06, 2.21, 9.92], [3.67, 7.22, 10.23], [0.82, 4.8, 10.23], [4.5, 3.35, 11.39], [6.1, 1.47, 11.42], [1.73, 6.62, 11.89], [4.43, 5.73, 11.94], [2.17, 3.81, 11.94], [3.42, 1.26, 12.38], [6.74, 4.07, 12.36], [0.83, 1.9, 12.52], [6.54, 6.72, 12.5], [2.82, 5.32, 13.77], [4.42, 3.48, 13.84], [6.19, 1.36, 14.31], [1.54, 0.44, 14.28], [7.83, 5.78, 14.29], [1.68, 3.22, 14.65], [5.05, 6.19, 14.66], [6.56, 3.81, 14.95], [3.69, 1.45, 14.93], [7.27, 0.05, 16.13], [2.62, 5.39, 16.26], [4.58, 3.33, 16.68], [7.3, 2.4, 16.84], [5.06, 0.59, 16.88], [7.2, 5.22, 16.99], [2.25, 0.71, 16.97], [4.85, 5.82, 17.05], [2.15, 3.23, 17.14], [3.15, 0.11, 29.09], [2.0, 5.38, 28.73], [4.43, 5.37, 26.82], [2.13, 3.42, 26.34], [2.45, 5.77, 24.31], [5.45, 6.23, 23.9], [2.51, 3.71, 21.91], [3.42, 6.63, 21.48], [5.84, 6.55, 19.47], [3.55, 4.68, 19.11], [6.39, 4.94, 29.09], [4.05, 2.96, 28.73], [6.48, 2.95, 26.82], [4.19, 1.0, 26.34], [4.5, 3.35, 24.31], [7.5, 3.82, 23.9], [4.56, 1.32, 21.86], [5.51, 4.19, 21.47], [7.94, 4.15, 19.4], [5.6, 2.27, 19.06], [1.09, 2.53, 29.09], [6.11, 0.54, 28.73], [1.19, 0.53, 26.82], [7.43, 5.83, 26.34], [6.56, 0.93, 24.31], [2.21, 1.4, 23.9], [7.81, 6.15, 21.84], [7.54, 1.79, 21.43], [2.62, 1.76, 19.43], [1.47, 7.07, 18.97]], "largest_force_eV_per_A": 0.032}, "run_times": ["structure search with the learned potential PET-MAD and D3 (75 atoms): 125 s on 16 vCPUs (Intel Xeon).", "r²SCAN+rVV10 relaxation of a slab in our DFT code, 3 runs (30 to 75 atoms): 24 to 171 s each on 16 vCPUs (AMD EPYC, Intel Xeon).", "r²SCAN+rVV10 single point of a slab in our DFT code, 3 runs (30 to 75 atoms): 54 to 662 s each on 16 vCPUs (AMD EPYC, Intel Xeon)."]}